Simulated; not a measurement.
{"formula": "LaNiRhSnSb", "space_group": "P4/nmm", "property": "electric field gradients and quadrupole couplings", "method": {"name": "r²SCAN", "program": "our DFT code", "known_error": "In our tests on 74 crystals, 83 quadrupole couplings of various elements lay typically 10% from the measured ones, and within 25% four times in five, though small ones can be far off."}, "notes": ["The gradients are for atoms at rest. Vzz is the tensor's principal value of largest size. A coupling is the size of eQVzz/h, for the isotope's tabulated quadrupole moment Q (Stone, IAEA, INDC(NDS)-0833, 2021).", "Spin–orbit coupling is left out, which can move the gradients at and beside Sn and Sb. In our tests it moved some heavy elements' by next to nothing, and Bi's in Bi₂Se₃ by over half.", "The gradient at Ni is less sure than the known error says. In our repeats of gradients over 0.3 × 10²¹ V/m² that passed our other checks, our DFT code's and VASP's sizes differed by over a quarter at 17 of 48 sites of Ni and 12 of 44 of Ir, against 4% of all others."], "caution": "Some of these results are doubtful; see the notes after them.", "structure": {"origin_choice": 2, "cell": {"a": 4.537, "c": 10.186}, "sites": [["La", "2c", 0.25, 0.25, 0.2474], ["Ni", "2c", 0.25, 0.25, 0.6131], ["Rh", "2a", 0.75, 0.25, 0], ["Sn", "2c", 0.25, 0.25, 0.8634], ["Sb", "2b", 0.75, 0.25, 0.5]], "relaxed_in": "r²SCAN", "starting_structure": "a calculated one from the Open Quantum Materials Database"}, "values": {"sites": {"La": {"Vzz_1e21_V_per_m2": -1.18, "asymmetry": 0.0, "isotope": "139La", "quadrupole_coupling_size_MHz": 5.86, "highest_NQR_line_MHz": 1.26}, "Ni": {"Vzz_1e21_V_per_m2": -0.96, "asymmetry": 0.0, "isotope": "61Ni", "quadrupole_coupling_size_MHz": 3.76, "highest_NQR_line_MHz": 1.88}, "Rh": {"Vzz_1e21_V_per_m2": -3.62, "asymmetry": 0.0}, "Sn": {"Vzz_1e21_V_per_m2": -3.33, "asymmetry": 0.0}, "Sb": {"Vzz_1e21_V_per_m2": -17.9, "asymmetry": 0.0, "Vzz_axis": "along c", "isotope": "121Sb", "quadrupole_coupling_size_MHz": 235, "highest_NQR_line_MHz": 70.5}}}, "ground_state": {"method": "r²SCAN", "program": "our DFT code", "energy_above_hull_meV_per_atom": 67, "magnetic_order": "none"}, "notes_on_the_results": {"notes": ["By Löwdin's projections, Sb's p orbital along the axis of Vzz holds 1.31 electrons, and the two across it 1.11 each on average. These counts move charge from anions to cations, so they compare only between sites with like neighbours, and to about 0.03 electron. In our tests an imbalance of under 0.2 electron followed the gradient poorly.", "At La, Ni, Rh and Sn, a coarser mesh of k-points may change the gradient by up to a quarter, or by 0.04 × 10²¹ V/m² where it is small."]}, "run_times": {"this_property": ["Our DFT code, r²SCAN single point with electric field gradients, 2 runs (10 atoms): 9 s (968 k-points) and 46 s (1,960 k-points) on 16 vCPUs.", "Our DFT code, r²SCAN single point (10 atoms, 432 k-points): 54 s on 4 vCPUs (Intel Xeon).", "Together these used 18 vCPU-minutes."]}}